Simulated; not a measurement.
{"formula": "Tl2InVF6", "space_group": "P-1", "property": "relaxed structure and formation energy", "method": {"name": "r²SCAN+U (U = 1 eV on V)", "program": "our DFT code", "known_error": "On oxides and halides with a U in our tests, it missed measured formation enthalpies by 0.03 eV per atom and volumes by 1% on average. Its competing phases and elements may have used any of our builds. Put on one zero, their energies agreed within 0.13 meV per atom in nine of ten, but about one magnetic run in fifty ended in another state."}, "notes": ["A learned potential took the relaxation's first steps, and DFT finished it. No distortion of lower symmetry was looked for, except any that an order of spins or orbitals brings, so the crystal may be unstable against one.", "The values with spin–orbit coupling rest on a further run, with no atom moved and the spins started along c. All the others leave it out. In our tests on six compounds, our DFT code and VASP differed by 0.01 eV per atom on average in the coupling's effect on the formation energy.", "The hull is built from a list of measured and predicted phases of these elements, in the same method. Most of those were relaxed by a learned potential and then loosely by DFT, which in a few left the potential's cell as it was.", "The energies of the metals with a U, and of O₂, F₂ and Cl₂, each have a shift that is fitted to measured formation enthalpies.", "In our tests on fluorides of Cr and Co, the method favoured the metal's higher valence by about 0.2 eV per metal atom, which bears on the energy above the hull.", "A label such as F1 counts that element's sites, in the structure's order.", "The formation energy is relative to hcp Tl, tetragonal In, V's fitted energy and F₂'s fitted energy.", "Our list of phases has no other structure of this formula, so none was compared.", "In our tests on five chlorides and bromides, the gap in r²SCAN with a U was up to 1.5 eV too narrow. We have tested no fluoride, whose gap may be several eV too narrow.", "r²SCAN+U can choose the wrong magnetic order, or give one to a crystal that really has none."], "caution": "Some of these results are doubtful; see the notes after them.", "structure": {"cell": {"a": 6.025, "b": 6.056, "c": 6.508, "alpha": 64.27, "beta": 63.91, "gamma": 60.8}, "sites": [["Tl", "2i", 0.2483, 0.249, 0.269], ["In", "1a", 0, 0, 0], ["V", "1h", 0.5, 0.5, 0.5], ["F", "2i", 0.2284, 0.3325, 0.6502], ["F", "2i", 0.2487, 0.7911, 0.6341], ["F", "2i", 0.3722, 0.6815, 0.2247]], "relaxed_in": "r²SCAN+U (U = 1 eV on V)", "before_relaxation": {"source": "a calculated one from the Alexandria database", "space_group": "P-1", "cell": {"a": 6.188, "b": 6.278, "c": 6.363, "alpha": 64.23, "beta": 63.98, "gamma": 63.35}, "sites": [["Tl", "2i", 0.2513, 0.2553, 0.2629], ["In", "1a", 0, 0, 0], ["V", "1h", 0.5, 0.5, 0.5], ["F", "2i", 0.2131, 0.358, 0.6768], ["F", "2i", 0.2899, 0.7887, 0.6334], ["F", "2i", 0.371, 0.68, 0.2124]]}}, "values": {"formation_energy_eV_per_atom": -2.43, "energy_above_hull_meV_per_atom": 46, "band_gap_eV": 1.74, "gap_is_direct": false, "least_direct_gap_eV": 1.81, "density_g_per_cm3": 6.4, "volume_Å3_per_atom": 17.87, "magnetic_order": "ferromagnetic", "kind_of_order_is_decided_in_this_method": false, "net_moment_μB_per_formula_unit": 2.0, "formation_energy_with_spin_orbit_eV_per_atom": -2.389, "band_gap_with_spin_orbit_eV": 1.73, "dimensions_of_bonding": 3, "is_polar": false, "nearest_neighbours_Å": {"V–F": 1.92, "In–F": 2.66, "Tl–F": 2.68}, "neighbours": {"Tl": "6 F at 2.68 to 3.01 Å [2 more F at 3.24 to 3.26 Å]", "In": "6 F (2 at 2.66 and 4 at 2.67 Å) [InF₆ octahedron, angles 75 to 105°]", "V": "6 F (2 at 1.92, 2 at 1.93 and 2 at 2.00 Å) [VF₆ octahedron]", "F1": "1 V at 2.00 Å, 1 In at 2.66 Å and 2 Tl at 2.68 and 2.77 Å", "F2": "1 V at 1.93 Å, 1 In at 2.67 Å and 2 Tl at 2.76 and 2.89 Å", "F3": "1 V at 1.92 Å, 1 In at 2.67 Å and 2 Tl at 2.93 and 3.01 Å"}, "shortest_distances_of_other_pairs_Å": {"Tl–V": 3.62, "Tl–In": 3.79}, "lowest_mixture_of_other_formulas": [{"formula": "Tl2VF5", "space_group": "C2/c", "share_of_atoms": 0.4, "formation_energy_eV_per_atom": -2.614, "structure_is_from": "Alexandria"}, {"formula": "TlVF4", "space_group": "C2/c", "share_of_atoms": 0.3, "formation_energy_eV_per_atom": -2.828, "structure_is_by_analogy": true}, {"formula": "TlInF3", "space_group": "I4/mmm", "share_of_atoms": 0.25, "formation_energy_eV_per_atom": -2.329, "structure_is_by_analogy": true}, {"formula": "In", "share_of_atoms": 0.05}], "energy_above_that_mixture_meV_per_atom": 46}, "notes_on_the_results": {"notes": ["Another state ties with parallel spins, which are shown by convention.", "The lowest orders that were compared lie within 1 meV per magnetic atom of each other, so in this method the crystal would order only below about 10 K, if at all, unless other pairs of spins couple more strongly.", "Through its 6 F, Tl shares edges with 3 Tl, 2 In and 2 V, and corners with 2 In and 2 V. Through its 6 F, In shares edges with 4 Tl, and corners with 4 Tl and 6 V. Through its 6 F, V shares edges with 4 Tl, and corners with 4 Tl and 6 In.", "The magnetic order is undecided, since the lowest states are too close to rank with confidence.", "The gap depends on the order: in r²SCAN+U and on the same k-points, another state, with opposed spins and no net moment, has a gap that is 0.06 eV wider.", "Occupations of the d shells' natural orbitals, out of 1 for each spin, with U = 1 eV on V: V, majority 0.99 × 2, 0.23, 0.18, 0.12 and minority 0.19, 0.17, 0.09, 0.07 × 2.", "The electrons with a U may settle in several states, and this is the lowest that a search found in this cell.", "The band gap is indirect, from a point near k = (0.52, 0.29, 0.66) to the zone-boundary point k = (0.5, 0, 0). Both edges of the gap belong to the majority spin. The least direct gap within one spin lies at a point near k = (0.38, 0.43, 0.6). Here k is in the reciprocal axes of the conventional cell."]}, "run_times": {"relaxation_and_ground_state": ["The learned potential PET-OMat, first guess at the structure, which DFT may not use (10 atoms): 7 s on 4 vCPUs (AMD EPYC).", "Our DFT code, r²SCAN+U single point, 11 runs (10 atoms): from 10 s (3×3×3 k-mesh, spin-polarised, light settings) to 36 s (60 k-points, spin-polarised, light settings) on 4 vCPUs (Intel Xeon), summing to 4.3 min.", "Our DFT code, r²SCAN+U single point, 7 runs (20 atoms, spin-polarised, light settings): from 6 s (30 k-points) to 43 s (32 k-points) on 16 vCPUs, summing to 1.9 min.", "Our DFT code, r²SCAN+U search for the lowest filling of the orbitals, 2 runs (10 atoms, 3×3×3 k-mesh, spin-polarised, light settings): 34 s to 3.4 min each on 4 vCPUs (Intel Xeon).", "Our DFT code, r²SCAN+U relaxation, 4 runs (spin-polarised): from 16 s (10 atoms, 60 k-points, 2 steps) to 88 s (20 atoms, 108 k-points, 2 steps) on 16 vCPUs (Intel Xeon), summing to 2.8 min.", "Our DFT code, r²SCAN+U single point with band energies, 2 runs (10 atoms, 6×6×6 k-mesh, spin-polarised): 24 s (bands at 105 k-points) and 35 s (bands at 198 k-points) on 16 vCPUs (Intel Xeon).", "Our DFT code, r²SCAN+U single point with band energies (10 atoms, 48 k-points, bands at 20 k-points, spin-polarised): 25 s on 4 vCPUs (Intel Xeon).", "Our DFT code, r²SCAN+U+SOC single point with band energies (10 atoms, 48 k-points, bands at 20 k-points): 31 s on 16 vCPUs (Intel Xeon).", "Together these used 2.2 vCPU-hours."]}}